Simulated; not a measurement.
{"formula": "Na2PbF4", "space_group": "Fd-3m", "property": "relaxed structure and formation energy", "method": {"name": "r²SCAN", "program": "dft", "known_error": "On oxides and halides in our tests, it missed measured formation enthalpies by 0.07 eV per atom and volumes by 1% on average. Its competing phases and elements may have used any of our builds. Put on one zero, their energies agreed within 0.13 meV per atom in nine of ten, but about one magnetic run in fifty ended in another state."}, "notes": ["A learned potential took the relaxation's first steps, and DFT finished it. No distortion of lower symmetry was looked for, except any that an order of spins or orbitals brings, so the crystal may be unstable against one.", "The values with spin–orbit coupling rest on a further run, with no atom moved. All the others leave it out. In our tests on four compounds of Pb, formation energies lay 0.12 eV per atom below measured enthalpies on average without the coupling, and 0.03 below with it.", "The hull is built from a list of measured and predicted phases of these elements, in the same method. Most of those were relaxed by a learned potential and then loosely by DFT, which in a few left the potential's cell as it was.", "Without spin–orbit coupling, which lowers free atoms of Tl, Pb, Bi and Po, the cohesive energy is too high.", "The formation energy is relative to bcc Na, fcc Pb and F₂ molecules.", "Our list of phases has no other structure of this formula, so none was compared.", "Without spin–orbit coupling, the gap in r²SCAN of a halide of Tl or Pb is typically about 10% too narrow.", "With spin–orbit coupling a gap in r²SCAN is usually too narrow, so it needn't be nearer the real one than the gap without."], "structure": {"origin_choice": 2, "cell": {"a": 9.67}, "sites": [["Na", "16c", 0, 0, 0], ["Pb", "8b", 0.375, 0.375, 0.375], ["F", "32e", 0.2374, 0.2374, 0.2374]], "relaxed_in": "r²SCAN", "before_relaxation": {"source": "a calculated one from the Alexandria database", "space_group": "I4_1/amd", "origin_choice": 2, "cell": {"a": 6.986, "c": 9.807}, "sites": [["Na", "8c", 0, 0, 0], ["Pb", "4b", 0, 0.25, 0.375], ["F", "16h", 0, 0.0242, 0.7607]]}}, "values": {"formation_energy_eV_per_atom": -2.705, "energy_above_hull_meV_per_atom": 78, "cohesive_energy_eV_per_atom": 3.92, "band_gap_eV": 4.61, "gap_is_direct": false, "least_direct_gap_eV": 4.63, "density_g_per_cm3": 4.84, "volume_Å3_per_atom": 16.15, "magnetic_order": "none", "formation_energy_with_spin_orbit_eV_per_atom": -2.656, "band_gap_with_spin_orbit_eV": 4.2, "least_direct_gap_with_spin_orbit_eV": 4.24, "dimensions_of_bonding": 3, "is_polar": false, "nearest_neighbours_Å": {"Na–F": 2.3, "Pb–F": 2.3}, "neighbours": {"Na": "6 F at 2.30 Å [NaF₆ octahedron, angles 84 to 96°]", "Pb": "4 F at 2.30 Å [PbF₄ tetrahedron]", "F": "3 Na at 2.30 Å and 1 Pb at 2.30 Å"}, "shortest_distances_of_other_pairs_Å": {"Na–Na": 3.42}, "lowest_mixture_of_other_formulas": [{"formula": "NaF", "space_group": "Fm-3m", "share_of_atoms": 0.571, "formation_energy_eV_per_atom": -2.951, "structure_is_from": "the Materials Project"}, {"formula": "PbF2", "space_group": "Fm-3m", "share_of_atoms": 0.429, "formation_energy_eV_per_atom": -2.557, "structure_is_from": "the Materials Project"}], "energy_above_that_mixture_meV_per_atom": 78}, "notes_on_the_results": {"notes": ["The crystal's relaxation began in space group I4_1/amd with 14 atoms in the primitive cell, and ended within 0.03 Å of the higher symmetry of space group Fd-3m.", "Through its 6 F, Na shares edges with 6 Na, and corners with 6 Pb. Through its 4 F, Pb shares corners with 12 Na.", "No moments survive from a start with parallel spins.", "The band gap is indirect, from a point near k = (0.87, 0.06, 0.06) to a point near k = (0.65, 0.65, 0). At their nearest, the two edges' k-points lie 0.28 Å⁻¹ apart. The least direct gap lies at a point near k = (0.67, 0.67, 0). Here k is in the reciprocal axes of the conventional cell."]}, "run_times": {"relaxation_and_ground_state": ["The learned potential PET-MAD, first guess at the structure, which DFT may not use (14 atoms): 11 s on 4 vCPUs (Intel Xeon).", "r²SCAN single point, 2 runs (14 atoms): 6 s (3×3×3 k-mesh) and 24 s (75 k-points, spin-polarised) on 4 vCPUs (Intel Xeon).", "r²SCAN relaxation (14 atoms, 75 k-points, 8 steps): 29 s on 4 vCPUs (Intel Xeon).", "r²SCAN relaxation (14 atoms, 192 k-points, 2 steps): 5 s on 16 vCPUs (Intel Xeon).", "r²SCAN single point with band energies, 3 runs (14 atoms, 75 k-points): from 14 s (bands at 36 k-points) to 34 s (bands at 49 k-points) on 4 vCPUs (Intel Xeon), summing to 76 s.", "r²SCAN+SOC single point with band energies, 2 runs (14 atoms, 3×3×3 k-mesh): 7 s (with a search for the band edges over many further k-points) and 10 s (bands at 13 k-points) on 16 vCPUs (Intel Xeon).", "Together these used 16 vCPU-minutes."]}}